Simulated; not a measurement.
{"formula": "Co2NiRh", "space_group": "Pmma", "property": "orbital make-up of the electronic states", "method": {"name": "r²SCAN, with Löwdin's projections of the states", "program": "our DFT code", "known_error": "In our tests on 61 crystals, our DFT code and VASP agreed within 0.05 eV on a centre and 1 point on a share nine times in ten, but another choice of orbitals often changes a share by 10 to 60% of itself, and typically moves a centre by 0.1 eV, or by 0.3 for an early metal's d and 0.7 for a metal's p."}, "notes": ["Our DFT code projects the states on free atoms' orbitals, made orthogonal by Löwdin's method, and our own script averages over energy, so counts and shares are approximate.", "A shell's centre is the mean energy of the middle 80% of its filled states, over all its element's atoms, and its marks are the means around their 10% and 90% points. Its count includes its share of the bonds, so a formally empty shell has one too.", "Energies are from the Fermi level, and states are counted down to −12 eV. A shell may have gaps between its marks, so its centre is a mean and needn't be a level. Weight in a distant band can pull a mark far out, and the centre too.", "Densities of states are of both spins, and are converged to about 5%, except beside narrow peaks and in dips. Those at the Fermi level are averaged over about 0.1 eV, so beside a steep edge they take in its tail.", "The rest of the states lies in shells that aren't named, such as most elements' outer s, or in no orbital, as between the atoms. Most metals' empty p shells aren't projected on, so their neighbours' counts and shares take in part of that weight.", "The remaining notes are on the crystal's structure and ground state.", "r²SCAN puts the magnetic metals Cr, Fe and Co too low in energy beside many of their compounds, so one that has been made can seem unstable, most of all where that element is among its competing phases.", "r²SCAN can give a metal moments that are too large, or that the real one lacks, and can choose the wrong order."], "caution": "The crystal's structure or ground state is in some doubt; see the notes after the results.", "structure": {"cell": {"a": 3.623, "b": 3.598, "c": 7.15}, "sites": [["Co", "2e", 0.25, 0, 0.1183], ["Co", "2f", 0.25, 0.5, 0.8827], ["Ni", "2e", 0.25, 0, 0.6311], ["Rh", "2f", 0.25, 0.5, 0.3645]], "relaxed_in": "r²SCAN", "starting_structure": "a calculated one from the Alexandria database"}, "values": {"filled_shells": {"Co 3d": {"electrons_per_atom": 7.7, "centre_eV": -2.93, "lower_mark_eV": -5.1, "upper_mark_eV": -0.8}, "Ni 3d": {"electrons_per_atom": 8.8, "centre_eV": -2.2, "lower_mark_eV": -4.3, "upper_mark_eV": -0.7}, "Rh 4d": {"electrons_per_atom": 8.4, "centre_eV": -3.1, "lower_mark_eV": -5.4, "upper_mark_eV": -0.7}}, "states_at_the_fermi_level_per_eV_per_atom": 0.94, "mean_states_per_eV_per_atom_in_ranges_from_the_fermi_level": {"−1.5 to 0 eV": 1.39, "−0.3 to 0 eV": 0.92, "0 to 0.3 eV": 0.88, "0 to 1.5 eV": 1.02}, "shares_at_the_fermi_level_percent": {"Co 3d": 43, "Ni 3d": 25, "Rh 4d": 23, "the rest": 9}, "states_at_the_fermi_level_per_eV_per_atom_of_its_element": {"Co 3d": 0.8, "Ni 3d": 0.94, "Rh 4d": 0.85}}, "ground_state": {"method": "r²SCAN", "program": "our DFT code", "energy_above_hull_meV_per_atom": 41, "magnetic_order": "ferromagnetic"}, "notes_on_the_results": {"notes": ["Within 1.5 eV of the Fermi level the density of states, per eV and atom and averaged over about 0.1 eV, is highest (2.00) at the lower end of that range. Within 1.5 eV of the Fermi level it is lowest (0.45) at the upper end of that range.", "The remaining notes are on the crystal's structure and ground state.", "The ground state leaves out spin–orbit coupling, which is strong on Rh, and can change or remove the moments, and with them the order and any gap."]}, "run_times": {"this_property": ["Our DFT code, r²SCAN single point with density of states (8 atoms, 500 k-points, 2,916-point k-mesh for the density of states, spin-polarised): 94 s on 16 vCPUs (Intel Xeon)."]}}